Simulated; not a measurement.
{"material": "amorphous Ta₅₂Si₂₈Hf₂₀ oxide", "nominal_atomic_percent": {"Hf": 6.13, "O": 69.33, "Si": 8.59, "Ta": 15.95}, "how_its_cells_were_made": "The learned potential PET-MAD-S 1.6 cooled 6 melts of about 100 atoms (starting temperature 4200 to 4500 K) at 93 to 99 K/ps, with its pressure corrected to DFT's, to 45% of their starting temperature, and then to 300 K in a few ps. VASP, in r²SCAN+rVV10 without spin, then relaxed each glass's atoms and volume at 0 K. Springs kept the hot anions from pairing. So fast a quench leaves more disorder than a real glass has, and the composition may really crystallise or unmix.", "cell": "Number 4 of 6. One cell's values scatter about the glass's.", "atoms_in_the_cell": {"Hf": 6, "O": 70, "Si": 9, "Ta": 16}, "structure": {"method": "A learned potential's quench, last relaxed in r²SCAN+rVV10 by our DFT code.", "cubic_cell_side_angstrom": 11.028, "positions_angstrom": {"Hf": [[10.6, 9.5, 7.65], [1.51, 8.21, 4.43], [5.83, 3.7, 9.98], [4.23, 9.72, 3.29], [2.87, 4.79, 5.33], [10.93, 7.05, 9.82]], "O": [[0.31, 7.55, 7.84], [4.16, 5.01, 3.47], [7.03, 0.65, 7.23], [2.32, 0.68, 0.48], [4.49, 0.59, 3.73], [3.32, 3.17, 1.54], [10.92, 4.34, 2.6], [3.73, 0.87, 6.87], [1.82, 6.99, 10.36], [10.57, 2.8, 4.61], [7.1, 0.23, 4.0], [10.43, 7.16, 5.23], [7.05, 5.87, 7.8], [7.1, 5.42, 10.38], [6.22, 2.41, 2.87], [2.23, 9.81, 2.59], [4.31, 4.92, 9.79], [1.8, 6.64, 5.62], [6.39, 7.79, 9.37], [1.42, 3.47, 10.61], [7.65, 7.81, 0.87], [4.07, 8.61, 10.49], [5.39, 2.75, 8.06], [7.77, 6.75, 5.39], [3.24, 5.7, 1.11], [5.93, 2.09, 5.44], [7.8, 9.67, 10.3], [10.79, 10.46, 3.22], [5.58, 10.25, 9.64], [4.85, 2.19, 10.72], [1.99, 3.73, 3.94], [8.65, 9.35, 7.53], [3.0, 9.68, 5.09], [1.07, 4.38, 6.38], [5.62, 4.46, 1.21], [9.57, 0.28, 5.36], [8.58, 0.7, 9.25], [9.43, 5.3, 6.76], [5.34, 7.03, 0.64], [8.68, 8.93, 4.3], [10.78, 10.64, 0.6], [0.22, 5.17, 8.78], [9.98, 2.99, 9.92], [7.23, 4.18, 5.89], [10.51, 9.13, 9.64], [5.57, 8.64, 4.31], [1.39, 1.18, 5.41], [0.84, 1.85, 2.47], [0.8, 7.04, 2.85], [8.93, 1.68, 2.65], [10.66, 5.33, 0.12], [5.41, 9.72, 1.62], [8.55, 10.13, 1.8], [6.44, 6.26, 3.1], [9.09, 6.66, 3.06], [0.73, 9.38, 5.93], [2.69, 9.75, 8.0], [3.83, 7.17, 8.49], [3.37, 7.65, 3.53], [4.51, 6.12, 5.79], [10.29, 7.71, 0.76], [2.94, 2.22, 8.92], [3.52, 3.47, 6.54], [7.64, 2.4, 0.07], [8.96, 6.93, 9.36], [8.29, 4.63, 1.74], [9.04, 2.41, 6.89], [0.35, 0.36, 7.5], [7.59, 3.18, 8.8], [5.76, 9.35, 7.34]], "Si": [[8.58, 2.22, 9.7], [3.85, 2.32, 7.59], [7.42, 6.56, 9.22], [7.86, 5.53, 6.46], [0.62, 3.14, 3.44], [0.09, 4.14, 10.07], [8.98, 7.38, 4.52], [5.88, 1.3, 4.05], [4.06, 4.55, 1.9]], "Ta": [[4.31, 8.95, 8.52], [10.56, 6.07, 2.01], [2.22, 10.83, 6.36], [7.2, 10.23, 8.36], [4.97, 6.86, 4.2], [1.02, 0.07, 1.9], [6.95, 6.08, 1.34], [2.95, 2.29, 10.88], [10.56, 1.6, 6.08], [3.63, 6.61, 10.47], [7.75, 2.82, 1.91], [7.07, 2.54, 6.9], [6.02, 8.89, 0.09], [8.87, 10.66, 3.59], [9.39, 9.33, 0.29], [0.17, 5.93, 6.74]]}}, "density": {"method": "The volume that VASP's r²SCAN+rVV10 gave after the learned potential's quench.", "known_error": "It was 4% from the measured density (root mean square) in 45 oxide glasses and dense films.", "g_per_cm3": 6.61}, "thermal_conductivity": {"method": "Calculated by the harmonic theory of Allen and Feldman, in r²SCAN+rVV10 without spin, by our plane-wave PAW DFT code. That relaxed the cell's atoms again at its volume, to 0.003 eV/Å, and found its force constants by perturbation theory, at 500 eV and Γ. They were interpolated to 4×4×4 wavevectors, with the long-ranged forces of the Born charges. A mode's diffusivity sums its couplings to the others by the heat flux, and we gave that sum's delta function a Gaussian's standard deviation of 1.2 meV, which is four spacings of the lower half of the modes. The modes have Bose–Einstein statistics, and the structure is frozen at every temperature. Anharmonicity, the long free paths of sound waves, any electrons' heat and a film's interfaces are left out.", "known_error": "It usually reads low, and it failed its check on films. For about 55 bulk oxide glasses at room temperature, it gave a median 0.8 of the measured value, and 0.65 to 1.1 for eight in ten. About a quarter of those were measured as diffusivities, which we multiplied by our own heat capacities. For 19 oxide and nitride films the median was 0.8 too, but that range was 0.5 to 1.6, and it predicted the changes between one laboratory's films no better than assuming none. In–Zn and In–Ga–Zn oxides read 0.45 to 0.75, and no oxide of Hf or Zr could be checked. Other temperatures are nearly unchecked, and the cold values can be much lower still, as Si₃N₄'s was at 100 K.", "at_300_k_w_per_m_k": 0.623, "along_x_y_and_z_at_300_k_w_per_m_k": [0.597, 0.645, 0.625], "by_temperature_w_per_m_k": {"100 K": 0.325, "150 K": 0.434, "200 K": 0.515, "250 K": 0.576, "300 K": 0.623, "400 K": 0.687, "500 K": 0.727, "600 K": 0.752}}, "dielectric_response": {"method": "Perturbation theory in r²SCAN+rVV10 by our DFT code, on a shifted 2×2×2 mesh, with the ions' part from the harmonic modes at Γ. One soft mode can dominate that part in a cell.", "known_error": "These weren't themselves checked against measurements. In 356 oxide cells both constants were a median 2% above those of a method in VASP, whose static constant erred by about 25% against measured oxides. That one was 1.6 to 1.8 times too high for five of nine films with much La or Zr, and only 0.4 to 0.6 of the four highest measured constants, those of Nb₂O₅, SrTa₂O₆, LaLuO₃ and a bismuth borate.", "electronic_dielectric_constant": 3.71, "static_dielectric_constant": 12.6, "mean_born_charges_e": {"Hf": 5.0, "O": -2.22, "Si": 3.89, "Ta": 5.65}}, "run_times": ["r²SCAN+rVV10 relaxation, perturbation theory with a field and Allen–Feldman sums in our DFT code (101 atoms): 704 s on 16 vCPUs (AMD EPYC)."]}